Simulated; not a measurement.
{"material": "amorphous Y₄₅Ta₂₄Ti₂₂Sc₉ oxide", "nominal_atomic_percent": {"O": 64.91, "Sc": 3.16, "Ta": 8.42, "Ti": 7.72, "Y": 15.79}, "how_its_cells_were_made": "The learned potential PET-MAD-S 1.6 cooled 6 melts of about 101 atoms (starting temperature 3700 to 4400 K) at 81 to 96 K/ps, with its pressure corrected to DFT's, to 45% of their starting temperature, and then to 300 K in a few ps. VASP, in r²SCAN+rVV10 without spin, then relaxed each glass's atoms and volume at 0 K. Springs kept the hot anions from pairing. So fast a quench leaves more disorder than a real glass has, and the composition may really crystallise or unmix.", "cell": "Number 5 of 6. One cell's values scatter about the glass's.", "atoms_in_the_cell": {"O": 66, "Sc": 3, "Ta": 8, "Ti": 8, "Y": 17}, "structure": {"method": "A learned potential's quench, last relaxed in r²SCAN+rVV10 by our DFT code.", "cubic_cell_side_angstrom": 10.928, "positions_angstrom": {"O": [[9.97, 6.39, 3.97], [7.24, 3.34, 0.78], [6.19, 5.03, 10.07], [4.23, 3.16, 0.79], [0.81, 0.02, 4.42], [2.49, 2.18, 8.24], [4.1, 1.5, 3.32], [7.46, 1.78, 2.86], [6.93, 2.54, 5.81], [7.62, 6.54, 1.07], [3.82, 9.64, 4.22], [3.77, 10.42, 8.14], [4.58, 6.21, 5.05], [10.28, 6.73, 9.86], [4.95, 2.16, 9.22], [7.24, 2.99, 8.48], [0.75, 4.34, 5.59], [9.34, 3.83, 9.74], [5.22, 3.93, 3.19], [1.57, 6.36, 0.23], [9.97, 2.24, 3.24], [9.91, 9.2, 4.42], [7.65, 7.44, 3.49], [1.81, 7.01, 5.3], [9.49, 2.0, 0.67], [9.23, 9.13, 7.16], [4.73, 6.77, 0.57], [1.37, 0.1, 9.18], [2.84, 6.24, 7.6], [9.08, 0.72, 5.71], [7.78, 4.67, 3.09], [0.58, 1.07, 6.87], [3.67, 3.54, 5.49], [1.75, 9.13, 0.4], [3.74, 8.28, 6.34], [10.33, 9.23, 10.05], [4.33, 9.16, 10.35], [3.31, 0.65, 5.85], [1.39, 2.68, 10.87], [8.17, 5.47, 6.0], [3.57, 0.67, 10.77], [8.09, 6.74, 8.53], [6.62, 0.27, 7.48], [7.76, 9.11, 9.71], [10.74, 7.07, 7.29], [1.99, 8.2, 9.01], [4.97, 7.73, 3.03], [8.98, 1.12, 9.07], [6.35, 8.04, 6.26], [5.5, 4.92, 7.15], [2.37, 4.8, 3.08], [9.54, 2.88, 7.06], [0.63, 4.27, 8.55], [2.17, 7.88, 3.02], [1.43, 9.52, 6.78], [10.36, 7.7, 1.66], [2.17, 10.64, 2.36], [6.8, 10.08, 4.44], [5.09, 7.23, 8.62], [3.64, 4.33, 9.27], [7.95, 9.67, 1.95], [5.42, 10.16, 1.89], [9.89, 4.72, 1.69], [1.78, 2.2, 3.64], [6.99, 0.89, 10.85], [10.37, 10.65, 1.9]], "Sc": [[0.88, 5.67, 4.12], [0.49, 9.28, 2.97], [10.61, 10.23, 6.06]], "Ta": [[5.51, 3.97, 8.77], [6.53, 8.99, 2.98], [9.26, 8.2, 8.79], [3.52, 7.71, 4.42], [8.61, 3.19, 2.18], [1.61, 7.68, 7.16], [7.94, 1.65, 7.03], [3.44, 3.39, 3.7]], "Ti": [[3.31, 2.44, 10.33], [8.17, 2.5, 10.15], [8.97, 6.38, 2.37], [2.36, 0.53, 7.42], [2.62, 9.87, 9.8], [5.08, 6.93, 6.85], [0.4, 7.81, 0.09], [2.69, 0.38, 4.0]], "Y": [[5.85, 5.1, 1.44], [9.49, 5.01, 7.74], [6.55, 7.32, 10.19], [8.8, 0.14, 3.57], [6.44, 4.53, 5.07], [3.66, 8.92, 1.55], [0.23, 4.71, 10.73], [8.89, 10.58, 0.15], [0.73, 1.46, 1.78], [10.88, 2.37, 5.23], [5.56, 10.9, 9.49], [8.59, 7.55, 5.48], [3.34, 6.55, 9.84], [5.61, 1.52, 1.67], [5.11, 10.15, 6.13], [2.38, 4.18, 7.21], [0.12, 2.08, 8.82]]}}, "density": {"method": "The volume that VASP's r²SCAN+rVV10 gave after the learned potential's quench.", "known_error": "It was 4% from the measured density (root mean square) in 45 oxide glasses and dense films.", "g_per_cm3": 5.77}, "thermal_conductivity": {"method": "Calculated by the harmonic theory of Allen and Feldman, in r²SCAN+rVV10 without spin, by our plane-wave PAW DFT code. That relaxed the cell's atoms again at its volume, to 0.003 eV/Å, and found its force constants by perturbation theory, at 500 eV and Γ. They were interpolated to 4×4×4 wavevectors, with the long-ranged forces of the Born charges. A mode's diffusivity sums its couplings to the others by the heat flux, and we gave that sum's delta function a Gaussian's standard deviation of 1.1 meV, which is four spacings of the lower half of the modes. The modes have Bose–Einstein statistics, and the structure is frozen at every temperature. Anharmonicity, the long free paths of sound waves, any electrons' heat and a film's interfaces are left out.", "known_error": "It usually reads low, and it failed its check on films. For about 55 bulk oxide glasses at room temperature, it gave a median 0.8 of the measured value, and 0.65 to 1.1 for eight in ten. About a quarter of those were measured as diffusivities, which we multiplied by our own heat capacities. For 19 oxide and nitride films the median was 0.8 too, but that range was 0.5 to 1.6, and it predicted the changes between one laboratory's films no better than assuming none. In–Zn and In–Ga–Zn oxides read 0.45 to 0.75, and no oxide of Hf or Zr could be checked. Other temperatures are nearly unchecked, and the cold values can be much lower still, as Si₃N₄'s was at 100 K.", "at_300_k_w_per_m_k": 0.871, "along_x_y_and_z_at_300_k_w_per_m_k": [0.852, 0.84, 0.922], "by_temperature_w_per_m_k": {"100 K": 0.423, "150 K": 0.596, "200 K": 0.721, "250 K": 0.809, "300 K": 0.871, "400 K": 0.948, "500 K": 0.99, "600 K": 1.02}}, "dielectric_response": {"method": "Perturbation theory in r²SCAN+rVV10 by our DFT code, on a shifted 2×2×2 mesh, with the ions' part from the harmonic modes at Γ. One soft mode can dominate that part in a cell.", "known_error": "These weren't themselves checked against measurements. In 356 oxide cells both constants were a median 2% above those of a method in VASP, whose static constant erred by about 25% against measured oxides. That one was 1.6 to 1.8 times too high for five of nine films with much La or Zr, and only 0.4 to 0.6 of the four highest measured constants, those of Nb₂O₅, SrTa₂O₆, LaLuO₃ and a bismuth borate.", "electronic_dielectric_constant": 4.39, "static_dielectric_constant": 22.6, "mean_born_charges_e": {"O": -2.46, "Sc": 3.86, "Ta": 5.52, "Ti": 4.87, "Y": 3.99}}, "run_times": ["r²SCAN+rVV10 relaxation, perturbation theory with a field and Allen–Feldman sums in our DFT code (102 atoms): 598 s on 16 vCPUs (AMD EPYC)."]}